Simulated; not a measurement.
{"formula": "Mg2Ni2Zn", "space_group": "Immm", "property": "optical response and colour of a metal", "method": {"name": "r²SCAN", "program": "dft", "known_error": "In our tests on 21 metals, its reflectance near 633 nm missed the measured one by 4 percentage points in the median, but by 19 to 28 in copper, TiN and AuAl₂, and in an earlier test by 38 in VN."}, "notes": ["The spectrum is that of independent particles, without local fields or spin–orbit coupling. The free electrons' damping isn't calculated, but taken as 0.1 eV. The transitions between bands are smeared by 0.1 eV, and their lifetimes, which would smooth peaks and dips, are left out.", "A reflectance is a flat surface's at normal incidence, and the colour is that of its mirror reflection in daylight. They and ε are means over polarisations. The film is free-standing and has that mean ε, and the sunlight is AM1.5G. The sphere is far smaller than the wavelength, and a value for a range is a mean over photon energy. The dip is the lowest clear local minimum from 390 to 750 nm, and its place is only rough.", "The lowest plasmon is taken as the first energy at which ε₁ rises through zero with an ε₂ under 2, or under 5 if that zero is sharp. The strongest peak of energy loss can lie far higher. Over 8 eV ε₁ often grazes zero, so the plasmon can be many eV wide, and another zero could have counted. Its energy hasn't been tested against measurement."], "values": {"unscreened_plasma_energy_of_free_electrons_eV": 5.67, "least_unscreened_plasma_energy_over_polarisations_eV": 5.0, "polarisation_of_plasmon_and_onset": "along a", "lowest_plasmon_eV": 11.86, "interband_onset_eV": null, "reflectance_percent": {"450 nm": 49, "550 nm": 59, "633 nm": 61, "650 nm": 62}, "permittivity_at_633_nm": {"ε1": -6.7, "ε2": 17}, "dip_in_reflectance": {"wavelength_nm": 440, "reflectance_percent": 48}, "interband_ε2": {"0.5 eV": 66, "0.75 eV": 28, "1 eV": 22, "1.25 eV": 23, "1.5 eV": 21, "2 eV": 16, "3 eV": 15, "5 eV": 4.3}, "plasmonic_quality_−ε1/ε2_at_633_nm": 0.39, "colour_CIELAB": {"L*": 81, "a*": -2, "b*": 8, "C*": 8}, "sunlight_absorbed_by_an_opaque_piece_percent": 36, "daylight_through_a_10_nm_film_percent": 28, "width_of_hyperbolic_range_eV": 0.0, "absorption_of_a_small_sphere_in_water_um2_per_um3": {"400 to 700 nm": 18, "700 to 1350 nm": 5.5}, "mean_interband_ε2_from_800_to_2500_nm": 28}, "structure": {"cell": {"a": 3.851, "b": 5.132, "c": 7.52}, "sites": [["Mg", "4i", 0, 0, 0.2997], ["Ni", "4g", 0, 0.272, 0], ["Zn", "2b", 0, 0.5, 0.5]], "relaxed_in": "r²SCAN", "starting_structure": "a calculated one from the Alexandria database"}, "ground_state": {"method": "r²SCAN", "program": "dft", "energy_above_hull_meV_per_atom": 54, "magnetic_order": "none"}, "notes_on_the_results": {"notes": ["The free electrons' plasma energy is 5.67 eV (6.4 along a, 5.0 along b and 5.5 along c). The plasmon is given for light polarised along a, where the crystal conducts best. With the transitions between bands, the lowest plasmon lies at 11.86 eV, where that polarisation's ε₁ rises through zero and ε₂, with the free electrons' part, is 1.0.", "Up to 8 eV, the mean ε₂ of the transitions between bands has a local peak of 15 at 3.0 eV. For light polarised along a, the ε₂ of the transitions between bands is already over 1 at 0.3 eV, the lowest energy that is looked at, so no onset is given. A clear window, in which it stays under 1 just above the plasmon, is looked for only where the plasmon lies under 5 eV.", "At 633 nm, by axis, ε is −15 + 14i along a, −2.6 + 20i along b and −2.5 + 17i along c. Depending on the polarisation, it reflects 73% along a, 56% along b and 54% along c, a contrast of 19 points.", "Between 0.5 and 5 eV, a small sphere of it in water absorbs with its most prominent peak at 2.72 eV, where its cross-section for each volume is 25 μm² per μm³ and ε is −3.9 + 8.9i for the polarisation that absorbs most. By 5 eV that cross-section has risen further, to 123. The sphere's plasmon needs ε₁ near −3.5 and a small ε₂.", "From 2.72 eV to 2.93 eV, ε₁ is negative for one polarisation and positive for another. But to count as hyperbolic it has to be larger in size than ε₂ in both, and no such range is 0.05 eV wide. Within that stretch it comes nearest at 2.84 eV, where ε is −1.9 + 11i along a, −2.9 + 15i along b and 1.6 + 13i along c."]}, "run_times": {"this_property": ["r²SCAN single point with independent-particle optics (5 atoms, 864 k-points, 432-point k-mesh for the optics, 69 bands, k·p interpolation between the k-points): 53 s on 4 vCPUs (AMD EPYC)."]}}